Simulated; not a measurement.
{"formula": "La2Sc2BiSb", "space_group": "I4mm", "property": "relaxed structure and formation energy", "method": {"name": "r²SCAN+rVV10", "program": "our DFT code", "known_error": "On compounds with a large volume per atom in our tests, it missed measured formation enthalpies by 0.06 eV per atom and volumes by 1.7% on average. Its competing phases and elements may have used any of our builds. Put on one zero, their energies agreed within 0.13 meV per atom in nine of ten, but about one magnetic run in fifty ended in another state."}, "notes": ["A learned potential took the relaxation's first steps, and DFT finished it. No distortion of lower symmetry was looked for, except any that an order of spins or orbitals brings, so the crystal may be unstable against one.", "The values with spin–orbit coupling rest on a further run, with no atom moved and the spins started along c. All the others leave it out. In our tests on six compounds, our DFT code and VASP differed by 0.01 eV per atom on average in the coupling's effect on the formation energy.", "The hull is built from a list of measured and predicted phases of these elements, in the same method. Most of those were relaxed by a learned potential and then loosely by DFT, which in a few left the potential's cell as it was.", "In our tests the cohesive energies of 22 transition metals missed by 0.4 eV per atom on average, and a compound carries its elements' errors in proportion.", "Without spin–orbit coupling, which lowers free atoms of Tl, Pb, Bi and Po, the cohesive energy is too high.", "The states at the Fermi level are averaged over about 0.1 eV.", "A label such as La1 counts that element's sites, in the structure's order.", "Our list of phases has no other structure of this formula, so none was compared.", "r²SCAN+rVV10 can give a metal moments that are too large, or that the real one lacks, and can choose the wrong order."], "structure": {"cell": {"a": 4.513, "c": 17.247}, "sites": [["La", "2a", 0, 0, 0], ["La", "2a", 0, 0, 0.3534], ["Sc", "4b", 0, 0.5, 0.1727], ["Bi", "2a", 0, 0, 0.7981], ["Sb", "2a", 0, 0, 0.5525]], "relaxed_in": "r²SCAN+rVV10", "before_relaxation": {"source": "a calculated one from the Open Quantum Materials Database", "space_group": "I4mm", "cell": {"a": 4.565, "c": 16.879}, "sites": [["La", "2a", 0, 0, 0], ["La", "2a", 0, 0, 0.3486], ["Sc", "4b", 0, 0.5, 0.1688], ["Bi", "2a", 0, 0, 0.7965], ["Sb", "2a", 0, 0, 0.5475]]}}, "values": {"formation_energy_eV_per_atom": -0.95, "energy_above_hull_meV_per_atom": 7, "cohesive_energy_eV_per_atom": 4.65, "band_gap_eV": 0.0, "states_at_fermi_level_per_eV_per_atom": 0.65, "unenhanced_sommerfeld_coefficient_mJ_per_K2_per_mol_of_atoms": 1.52, "density_g_per_cm3": 6.6, "volume_Å3_per_atom": 29.28, "magnetic_order": "ferromagnetic", "kind_of_order_is_decided_in_this_method": true, "net_moment_μB_per_formula_unit": 3.59, "formation_energy_with_spin_orbit_eV_per_atom": -0.939, "band_gap_with_spin_orbit_eV": 0.0, "states_at_fermi_level_with_spin_orbit_per_eV_per_atom": 0.65, "dimensions_of_bonding": 3, "is_polar": true, "nearest_neighbours_Å": {"Sc–Sb": 3.06, "Sc–Bi": 3.13, "La–Sb": 3.32, "La–Bi": 3.33}, "neighbours": {"La1": "4 Sb at 3.32 Å, 1 Bi at 3.48 Å, 4 Sc at 3.74 Å and 4 La at 4.07 Å", "La2": "4 Bi at 3.33 Å, 1 Sb at 3.43 Å, 4 Sc at 3.85 Å and 4 La at 4.07 Å", "Sc": "2 Sb at 3.06 Å, 2 Bi at 3.13 Å, 4 Sc at 3.19 Å and 4 La (2 at 3.74 and 2 at 3.85 Å)", "Bi": "4 Sc at 3.13 Å and 5 La (4 at 3.33 and 1 at 3.48 Å)", "Sb": "4 Sc at 3.06 Å and 5 La (4 at 3.32 and 1 at 3.43 Å)"}, "lowest_mixture_of_other_formulas": [{"formula": "LaScSb", "space_group": "I4/mmm", "share_of_atoms": 0.5, "formation_energy_eV_per_atom": -1.043, "structure_is_from": "the Materials Project"}, {"formula": "LaBi", "space_group": "Fm-3m", "share_of_atoms": 0.333, "formation_energy_eV_per_atom": -1.305, "structure_is_from": "the Materials Project"}, {"formula": "Sc", "share_of_atoms": 0.167}], "energy_above_that_mixture_meV_per_atom": 7}, "notes_on_the_results": {"notes": ["The formation energy is relative to double hcp La, hcp Sc (ferromagnetic in r²SCAN+rVV10, unlike the real metal; the moments lower that metal by about 40 meV per Sc atom), rhombohedral Bi and rhombohedral Sb."]}, "run_times": {"relaxation_and_ground_state": ["The learned potential PET-MAD, first guess at the structure, which DFT may not use (6 atoms): 16 s on 4 vCPUs (AMD EPYC).", "Our DFT code, r²SCAN+rVV10 single point, 16 runs: from 12 s (6 atoms, 243 k-points, light settings) to 65 s (6 atoms, 512 k-points, spin-polarised) on 4 vCPUs (AMD EPYC), summing to 10 min.", "Our DFT code, r²SCAN+rVV10 single point, 7 runs (spin-polarised): from 16 s (12 atoms, 100 k-points, light settings) to 2.2 min (24 atoms, 128 k-points) on 16 vCPUs (AMD EPYC), summing to 5.4 min.", "Our DFT code, r²SCAN+rVV10 relaxation, 5 runs (spin-polarised): from 18 s (6 atoms, 243 k-points, 2 steps) to 97 s (24 atoms, 64 k-points, 5 steps) on 16 vCPUs (AMD EPYC), summing to 3.6 min.", "Our DFT code, r²SCAN+rVV10 single point (6 atoms, 243 k-points, spin-polarised, light settings): 3.8 min on 4 vCPUs (AMD EPYC).", "Our DFT code, r²SCAN+rVV10 single point with band energies (6 atoms, 512 k-points, bands at 127 k-points, spin-polarised): 29 s on 16 vCPUs (AMD EPYC).", "Our DFT code, r²SCAN+rVV10 single point with density of states (6 atoms, 147 k-points, 1,176-point k-mesh for the density of states, spin-polarised): 16 s on 16 vCPUs (AMD EPYC).", "Our DFT code, r²SCAN+rVV10+SOC single point with density of states (6 atoms, 147 k-points, 1,176-point k-mesh for the density of states): 33 s on 16 vCPUs (AMD EPYC).", "Together these used 3.7 vCPU-hours."]}}